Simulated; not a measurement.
{"title": "H* + H* → H₂(g), at neighbouring atoms of two dimers in one row (Si–H and Si–H) on Si₀.₂₅Ge₀.₇₅(001)-2×1", "sort": "recombinative desorption", "process": "epitaxy on Si₀.₂₅Ge₀.₇₅ from the vapour, or its doping, pretreatment or contamination", "equation": "H* + H* → H₂(g)", "surface": "Si₀.₂₅Ge₀.₇₅(001)-2×1: rows of dimers, eight to a cell. It is clean but for the reacting site. The site is neighbouring atoms of two dimers in one row (Si and Si), which each bear H. In the equation, * marks a group on the surface.", "series": [{"series": "recombinative desorption, as the crystal changes (reaction: H* + H* → H₂(g); face: (001)-2×1; cover of the other sites: none; site: neighbouring atoms of two dimers in one row)", "what_changes": "the crystal", "here": "Si₀.₂₅Ge₀.₇₅, at neighbouring atoms of two dimers in one row (Si–H and Si–H)"}, {"series": "recombinative desorption, as the site changes (reaction: H* + H* → H₂(g); crystal: Si₀.₂₅Ge₀.₇₅; face: (001)-2×1; cover of the other sites: none)", "what_changes": "the site", "here": "at neighbouring atoms of two dimers in one row (Si–H and Si–H)"}, {"series": "recombinative desorption, as the reaction changes (crystal: Si₀.₂₅Ge₀.₇₅; face: (001)-2×1; cover of the other sites: none; site: neighbouring atoms of two dimers in one row)", "what_changes": "the reaction", "here": "H* + H* → H₂(g), at neighbouring atoms of two dimers in one row (Si–H and Si–H)"}, {"series": "recombinative desorption, as the cover of the other sites changes (reaction: H* + H* → H₂(g); crystal: Si₀.₂₅Ge₀.₇₅; face: (001)-2×1; at neighbouring atoms of two dimers in one row (Si–H and Si–H))", "what_changes": "the cover of the other sites", "here": "none"}, {"series": "recombinative desorption, as the strain changes (reaction: H* + H* → H₂(g); crystal: Si₀.₂₅Ge₀.₇₅; face: (001)-2×1; cover of the other sites: none; at neighbouring atoms of two dimers in one row (Si–H and Si–H))", "what_changes": "the strain", "here": "none"}], "method": {"slab": "The slab has 7 atomic layers, and was built at the weighted mean of the r²SCAN+rVV10 lattice constants of Si and Ge. Its atoms are in one fixed random arrangement, apart from the site's, and other arrangements would give other values. Its lowest two layers are held, as is the underside's ending of H. The top's reconstruction and cover were chosen, and weren't tested against others. For this record DFT relaxed all but the 64 held atoms of the slab's 146 (Ge₈₄Si₂₈H₃₄), in a periodic cell of 15.84 by 15.84 Å at 90° (2.51 nm²) that is 25 Å high.", "dft": "Plane-wave PAW DFT in our DFT code, with a cutoff of 510 eV (around which the plane waves fade out), the single k-point (0.25, 0.25), Gaussian smearing of 0.02 eV and a dipole correction. Each gas is one molecule in a box, at the same cutoff. Structures were converged on r²SCAN+rVV10's own forces, to 0.03 eV/Å unless a doubt says otherwise, by our optimiser, in which a learned potential only chooses the next point. Each energy is then a single point with a search for lower electronic states, magnetic ones included. The values in HSE06-D3(BJ), rev-vdW-DF2 and RPBE are such single points on r²SCAN+rVV10's structures, and not those methods' own minima or saddles. RPBE has no dispersion term, so can put a state that dispersion binds, as it does a large adsorbed molecule, far too high.", "search": "Paths were searched with the potential PET-MAD (PET-MAD-S 1.6, learned from r²SCAN without spin), with D3(BJ) added. From 1 choice of reacting atoms it relaxed 95 poses with the bonds half made, tried to climb from 1 of them to saddles, and drove the bonds from 10 other starts, and found 11 paths, repeats included. One of the lowest paths was then tried in DFT. Each saddle has a negative curvature in DFT, and was followed down on both sides. A lower path, or another reaction altogether, may exist.", "zero_point_terms": "They are harmonic, from the vibrations of 9 atoms at and around the reacting bonds, with all the others held. Each is for r²SCAN+rVV10's own states, and needn't suit a method whose value is between others."}, "known_errors": ["This sort of step missed our check against measurements. Against 6 measured barriers to the desorption of H₂ from Si, Ge and diamond, and of HCl and HBr from Ge, with zero-point terms added and the lowest of our mechanisms for each, r²SCAN+rVV10 was off by 0.33 eV on average (15% of their mean size), and too high in 4. On the same structures the error was 0.34 eV (15%) in HSE06-D3(BJ), 0.43 eV (19%) in rev-vdW-DF2, 0.49 eV (21%) in RPBE. Of 8 differences over 0.3 eV between those cases, r²SCAN+rVV10 had the right sign in 8, and was off by 0.63 eV (39%) on average. Most of the references rest on desorption peaks with an assumed prefactor, and are uncertain by about 15%. The largest misses, on diamond, are each for one mechanism. ", "In 94 random steps of this kind, a second search with two to four times the tries found a path more than 0.1 eV lower, or one with no barrier, in 6, where barriers averaged 1.0 eV. Six slower ones hadn't ended, and neither search can find a mechanism that wasn't among its routes.", "On our structures, mostly of non-metals, VASP's single points repeated 133 of r²SCAN+rVV10's barriers to 0.008 eV on average (1% of their mean size), and 159 reaction energies to 0.012 eV (1%). A finer k-mesh moved such values by under 0.01 eV on average (under 1%), and by 0.17 eV at most.", "Energies are electronic ones, extrapolated to no smearing, with no zero-point, thermal or entropy terms and no spin–orbit coupling. They hold for this slab and coverage, and the slab's size wasn't varied for this case."], "reacting_bonds": {"site_and_mechanism": "the two groups join and leave", "bonds_to_form": ["H145–H146"], "bonds_to_break": ["Si11–H145", "Si15–H146"]}, "outcome": "One saddle was found on the path.", "values": [{"quantity": "barrier", "definition": "The energy of the saddle less that of the surface before the step.", "eV": {"r²SCAN+rVV10": 2.08, "HSE06-D3(BJ)": 2.02, "rev-vdW-DF2": 1.84, "RPBE": 1.87}, "agreement": "The slab's 3 methods with dispersion span 0.24 eV, or 12% of r²SCAN+rVV10's value.", "zero_point_term_to_add_eV": {"r²SCAN+rVV10": -0.11}}, {"quantity": "reverse barrier", "definition": "The energy of the saddle less that of the path's end.", "eV": {"r²SCAN+rVV10": 0.32, "HSE06-D3(BJ)": 0.39, "rev-vdW-DF2": 0.39, "RPBE": 0.48}, "agreement": "The slab's 3 methods with dispersion span 0.07 eV, or 22% of r²SCAN+rVV10's value.", "zero_point_term_to_add_eV": {"r²SCAN+rVV10": 0.0}}, {"quantity": "reaction energy", "definition": "The energy of the products apart less that of the surface before the step. It's negative where the step releases energy. The surface after is the lowest of 3 relaxed forms.", "eV": {"r²SCAN+rVV10": 1.81, "HSE06-D3(BJ)": 1.72, "rev-vdW-DF2": 1.51, "RPBE": 1.36}, "agreement": "The slab's 3 methods with dispersion agree on the sign, and span 0.30 eV, or 17% of r²SCAN+rVV10's value. RPBE, without dispersion, has the same sign as r²SCAN+rVV10.", "zero_point_term_to_add_eV": {"r²SCAN+rVV10": -0.16}}, {"quantity": "reaction energy before anything leaves", "definition": "The energy of the path's end less that of the surface before the step.", "eV": {"r²SCAN+rVV10": 1.76, "HSE06-D3(BJ)": 1.63, "rev-vdW-DF2": 1.45, "RPBE": 1.39}, "agreement": "The slab's 3 methods with dispersion agree on the sign, and span 0.31 eV, or 18% of r²SCAN+rVV10's value. RPBE, without dispersion, has the same sign as r²SCAN+rVV10.", "zero_point_term_to_add_eV": {"r²SCAN+rVV10": -0.11}}, {"quantity": "desorption energy of what leaves", "definition": "The energy of the products apart less that of the path's end. It includes the surface's relaxation afterwards, and no barrier to it was searched for.", "eV": {"r²SCAN+rVV10": 0.06, "HSE06-D3(BJ)": 0.09, "rev-vdW-DF2": 0.06, "RPBE": -0.02}, "agreement": "The slab's 3 methods with dispersion agree on the sign, and span 0.03 eV.", "zero_point_term_to_add_eV": {"r²SCAN+rVV10": -0.05}}], "rate_constants": {"about": "log₁₀ of rates in s⁻¹ over one saddle at one site, by harmonic transition-state theory. Each takes its method's energies, and r²SCAN+rVV10's quantum vibrations of the atoms that the zero-point terms cover, with those under 50 cm⁻¹ raised to that. The spread is that of the methods with dispersion. It isn't the whole error, since tunnelling, other paths, anharmonic motion and the other atoms' entropy are left out. None is given where a barrier is too low for the theory, or from a molecule that the method binds by under 3kT. They haven't been checked against measurements, and aren't rates of growth or etching.", "tables": [{"of": "From the surface before the step over the saddle.", "rates": [{"celsius": 300, "log10_per_second": {"r²SCAN+rVV10": -4.3, "HSE06-D3(BJ)": -3.8, "rev-vdW-DF2": -2.2, "RPBE": -2.4}, "spread_in_decades": 2.1}, {"celsius": 400, "log10_per_second": {"r²SCAN+rVV10": -1.7, "HSE06-D3(BJ)": -1.3, "rev-vdW-DF2": 0.1, "RPBE": -0.1}, "spread_in_decades": 1.8}, {"celsius": 500, "log10_per_second": {"r²SCAN+rVV10": 0.3, "HSE06-D3(BJ)": 0.6, "rev-vdW-DF2": 1.8, "RPBE": 1.6}, "spread_in_decades": 1.5}]}]}, "notes": ["HSE06-D3(BJ)'s values are less sure, since the program warned of the surface before the step, the saddle and the surface after the step (dispersion reference change)."], "states": {"about": "All of these are r²SCAN+rVV10's, unless a key names another method. An atom's number is its place in the cell, and a bonded neighbour is any atom within about 1.3 times the sum of the covalent radii, which at a saddle can be a mere contact. Energies count from the surface before the step, with any arriving gas far away. An imaginary wavenumber is from DFT's curvature along a direction that the optimiser's model gave, so its size is a lower limit. Stiff vibrations are the harmonic ones above 1300 cm⁻¹, of the atoms around the reacting bonds alone. Bader's charges are left out where their basins were doubtful, and on a slab with covalent bonds between like atoms, where their signs can mislead. Löwdin's are on another scale, and are too positive by the electrons that their orbitals miss, as their mean shows. A slab's gap and edges are those of the whole thin slab at its k-points, surface states and underside included, so they aren't the material's own. Those points omit Γ, so they can overstate even the slab's gap, and serve only to compare states. Where a molecule has no bound empty level, its LUMO is a state of its box. The dipole is the whole cell's, and is positive where its positive end is on top.", "in_order": [{"state": "the surface before the step", "is": "a minimum", "energy_eV": 0.0, "lengths_Å": {"H145–H146": 3.98, "Si11–H145": 1.5, "Si15–H146": 1.49}, "stiff_vibrations_per_cm": [2138, 2165], "bonded_neighbours_Å": {"Si11": "H145 1.50, Ge23 2.41, Ge27 2.41, Ge12 2.52", "Si15": "H146 1.49, Si31 2.36, Ge27 2.41, Ge16 2.45", "H145": "Si11 1.50", "H146": "Si15 1.49"}, "loewdin_charges_e": {"Si11": 0.19, "Si15": 0.2, "H145": -0.05, "H146": -0.04, "mean of all atoms": 0.03}, "gap_eV": {"r²SCAN+rVV10": 0.69, "HSE06-D3(BJ)": 1.03}, "band_edges_from_the_vacuum_eV": {"r²SCAN+rVV10": {"highest_filled": -5.16, "lowest_empty": -4.47}, "HSE06-D3(BJ)": {"highest_filled": -5.26, "lowest_empty": -4.23}}, "dipole_e_Å": -0.13}, {"state": "the path's start", "is": "a minimum", "energy_eV": 0.0, "lengths_Å": {"H145–H146": 3.98, "Si11–H145": 1.5, "Si15–H146": 1.49}}, {"state": "the saddle", "is": "a saddle", "energy_eV": 2.08, "lengths_Å": {"H145–H146": 0.91, "Si11–H145": 1.92, "Si15–H146": 1.99}, "angles_deg": {"Si11–H145–H146": 133, "Si15–H146–H145": 137}, "imaginary_wavenumber_per_cm": 357, "stiff_vibrations_per_cm": [1775], "bonded_neighbours_Å": {"Si11": "Ge27 2.39, Ge23 2.45, Ge12 2.52", "Si15": "Ge27 2.40, Ge16 2.42, Si31 2.42", "H145": "H146 0.91", "H146": "H145 0.91"}, "loewdin_charges_e": {"Si11": 0.19, "Si15": -0.01, "H145": -0.01, "H146": 0.04, "mean of all atoms": 0.03}, "gap_eV": {"r²SCAN+rVV10": 0.72, "HSE06-D3(BJ)": 1.07}, "dipole_e_Å": -0.13}, {"state": "the path's end", "is": "a minimum", "energy_eV": 1.76, "lengths_Å": {"H145–H146": 0.75, "Si11–H145": 3.05, "Si15–H146": 4.02}, "stiff_vibrations_per_cm": [4369], "bonded_neighbours_Å": {"Si11": "Ge23 2.38, Ge27 2.40, Ge12 2.46", "Si15": "Ge16 2.40, Ge27 2.46, Si31 2.41", "H145": "H146 0.75", "H146": "H145 0.75"}, "loewdin_charges_e": {"Si11": 0.29, "Si15": -0.09, "H145": 0.04, "H146": 0.04, "mean of all atoms": 0.03}, "gap_eV": {"r²SCAN+rVV10": 0.69, "HSE06-D3(BJ)": 1.05}, "dipole_e_Å": -0.15}, {"state": "the surface after the step", "is": "a minimum", "bonded_neighbours_Å": {"Si11": "Ge23 2.38, Ge27 2.40, Ge12 2.45", "Si15": "Ge16 2.40, Ge27 2.46, Si31 2.41"}, "loewdin_charges_e": {"Si11": 0.28, "Si15": -0.09, "mean of all atoms": 0.03}, "gap_eV": {"r²SCAN+rVV10": 0.68, "HSE06-D3(BJ)": 1.04}, "band_edges_from_the_vacuum_eV": {"r²SCAN+rVV10": {"highest_filled": -5.2, "lowest_empty": -4.52}, "HSE06-D3(BJ)": {"highest_filled": -5.31, "lowest_empty": -4.27}}, "dipole_e_Å": -0.18}, {"state": "the leaving gas", "is": "a molecule of H₂", "lengths_Å": {"H145–H146": 0.74}, "stiff_vibrations_per_cm": [4431], "bonded_neighbours_Å": {"H145": "H146 0.74", "H146": "H145 0.74"}, "loewdin_charges_e": {"H145": 0.04, "H146": 0.04, "mean of all atoms": 0.04}, "homo_lumo_gap_eV": {"r²SCAN+rVV10": 10.91, "HSE06-D3(BJ)": 11.49}}]}, "structures": {"about": "Positions in Å of the reacting groups and the atoms that hold them, with the vacuum along +z. The slab is periodic in its plane, so two bonded atoms may be printed a cell apart. The minima and saddles are r²SCAN+rVV10's.", "the path's start": "Si11 8.73 7.96 15.30; Ge12 11.22 7.96 15.72; Si15 8.64 11.95 15.13; Ge16 11.06 11.89 14.78; Ge23 8.06 5.94 14.16; Ge27 8.04 9.89 14.02; Si31 8.04 13.88 13.91; H145 8.05 8.03 16.63; H146 8.31 12.00 16.58", "the saddle": "Si11 8.83 8.11 15.11; Ge12 11.28 7.99 15.73; Si15 8.59 11.77 15.26; Ge16 10.96 11.86 14.76; Ge23 8.04 5.96 14.25; Ge27 8.07 9.95 13.79; Si31 8.03 13.78 14.03; H145 8.45 9.36 16.52; H146 8.43 10.27 16.55", "the path's end": "Si11 8.94 7.94 14.83; Ge12 11.24 7.96 15.69; Si15 8.56 11.94 15.47; Ge16 10.86 11.92 14.79; Ge23 8.02 5.85 14.15; Ge27 8.06 10.02 14.02; Si31 8.08 13.77 13.98; H145 7.42 7.87 17.48; H146 7.40 8.61 17.40"}, "run_times": ["relaxations with the learned potential PET-MAD and D3(BJ) (146 atoms): 64 s on 8 vCPUs (AMD EPYC).", "r²SCAN+rVV10 relaxation in our DFT code, with the learned potential PET-MAD choosing the steps, 8 runs (144 to 148 atoms): 86 to 962 s each on 16 vCPUs (AMD EPYC, Intel Xeon).", "r²SCAN+rVV10 single point in our DFT code, with a search for lower electronic states, 10 runs (144 to 146 atoms): 383 to 1,347 s each on 16 vCPUs (AMD EPYC, Intel Xeon).", "search for the step's paths with the learned potential PET-MAD and D3(BJ) (146 atoms): 627 s on 16 vCPUs (Intel Xeon).", "r²SCAN+rVV10 search for saddles and their ends in our DFT code, with the learned potential PET-MAD choosing the steps (146 atoms): 4,541 s on 16 vCPUs (AMD EPYC).", "r²SCAN+rVV10 relaxation of a molecule in our DFT code, with the learned potential PET-MAD choosing the steps (2 atoms): 23 s on 8 vCPUs (Intel Xeon).", "r²SCAN+rVV10 single point of a molecule in our DFT code, with a search for lower electronic states (2 atoms): 35 s on 8 vCPUs (AMD EPYC).", "rev-vdW-DF2 single point of a molecule in our DFT code, with a search for lower electronic states (2 atoms): 19 s on 8 vCPUs (AMD EPYC).", "RPBE single point of a molecule in our DFT code, with a search for lower electronic states (2 atoms): 10 s on 8 vCPUs (AMD EPYC).", "HSE06-D3(BJ) single point of a molecule in our DFT code, with a search for lower electronic states (2 atoms): 19 s on 8 vCPUs (AMD EPYC).", "rev-vdW-DF2 single point in our DFT code, with a search for lower electronic states (146 atoms): 177 s on 16 vCPUs (AMD EPYC).", "RPBE single point in our DFT code, with a search for lower electronic states (146 atoms): 167 s on 16 vCPUs (AMD EPYC).", "HSE06-D3(BJ) single point in our DFT code, with a search for lower electronic states (146 atoms): 34 s on one H200.", "rev-vdW-DF2 single points on 3 structures in our DFT code, with a search for lower electronic states (146 atoms): 574 s on 16 vCPUs (AMD EPYC).", "RPBE single points on 3 structures in our DFT code, with a search for lower electronic states (146 atoms): 577 s on 16 vCPUs (AMD EPYC).", "HSE06-D3(BJ) single points on 3 structures in our DFT code, with a search for lower electronic states (146 atoms): 92 s on one H200.", "r²SCAN+rVV10 force constants by finite differences in our DFT code, 4 runs (144 to 146 atoms): 1,180 to 1,764 s each on 16 vCPUs (AMD EPYC).", "r²SCAN+rVV10 force constants by finite differences in our DFT code (2 atoms): 38 s on 8 vCPUs (AMD EPYC)."]}